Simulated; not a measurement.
{"formula": "MgAg6Zn6", "space_group": "Immm", "property": "optical response and colour of a metal", "method": {"name": "r²SCAN", "program": "dft", "known_error": "In our tests on 21 metals, its reflectance near 633 nm missed the measured one by 4 percentage points in the median, but by 19 to 28 in copper, TiN and AuAl₂, and in an earlier test by 38 in VN."}, "notes": ["The spectrum is that of independent particles, without local fields or spin–orbit coupling. The free electrons' damping isn't calculated, but taken as 0.1 eV. The transitions between bands are smeared by 0.1 eV, and their lifetimes, which would smooth peaks and dips, are left out.", "A reflectance is a flat surface's at normal incidence, and the colour is that of its mirror reflection in daylight. They and ε are means over polarisations. The film is free-standing and has that mean ε, and the sunlight is AM1.5G. The sphere is far smaller than the wavelength, and a value for a range is a mean over photon energy.", "r²SCAN puts the filled d bands of Ag too high, so any transitions from them begin too low, in a true metal by some tenths of an eV.", "The lowest plasmon is taken as the first energy at which ε₁ rises through zero with an ε₂ under 2, or under 5 if that zero is sharp. The strongest peak of energy loss can lie far higher. Over 8 eV ε₁ often grazes zero, so the plasmon can be many eV wide, and another zero could have counted. Its energy hasn't been tested against measurement."], "structure": {"cell": {"a": 5.129, "b": 8.943, "c": 9.162}, "sites": [["Mg", "2a", 0, 0, 0], ["Ag", "4g", 0, 0.342, 0], ["Ag", "4h", 0, 0.3186, 0.5], ["Ag", "4i", 0, 0, 0.3484], ["Zn", "4j", 0.5, 0, 0.2345], ["Zn", "8k", 0.25, 0.25, 0.25]], "relaxed_in": "r²SCAN", "starting_structure": "a calculated one from the Alexandria database"}, "values": {"unscreened_plasma_energy_of_free_electrons_eV": 6.18, "least_unscreened_plasma_energy_over_polarisations_eV": 5.79, "polarisation_of_plasmon_and_onset": "none, as they are those of the mean ε", "lowest_plasmon_eV": 8.65, "interband_onset_eV": null, "reflectance_percent": {"450 nm": 75, "550 nm": 79, "633 nm": 79, "650 nm": 79}, "permittivity_at_633_nm": {"ε1": -26, "ε2": 24}, "interband_ε2": {"0.5 eV": 86, "0.75 eV": 55, "1 eV": 38, "1.25 eV": 41, "1.5 eV": 39, "2 eV": 22, "3 eV": 7.4, "5 eV": 3.1}, "plasmonic_quality_−ε1/ε2_at_633_nm": 1.1, "colour_CIELAB": {"L*": 91, "a*": 0, "b*": 2, "C*": 2}, "sunlight_absorbed_by_an_opaque_piece_percent": 23, "daylight_through_a_10_nm_film_percent": 19, "width_of_hyperbolic_range_eV": 0.0, "absorption_of_a_small_sphere_in_water_um2_per_um3": {"400 to 700 nm": 11, "700 to 1350 nm": 2.9}, "mean_interband_ε2_from_800_to_2500_nm": 48}, "ground_state": {"method": "r²SCAN", "program": "dft", "energy_above_hull_meV_per_atom": 8, "magnetic_order": "none"}, "notes_on_the_results": {"notes": ["The free electrons' plasma energy is 6.18 eV (5.8 along a, 6.4 along b and 6.3 along c). With the transitions between bands, the lowest plasmon lies at 8.65 eV, where the mean ε₁ rises through zero and ε₂, with the free electrons' part, is 1.8.", "The mean ε₂ of the transitions between bands is already over 1 at 0.3 eV, the lowest energy that is looked at, so no onset is given. A clear window, in which it stays under 1 just above the plasmon, is looked for only where the plasmon lies under 5 eV.", "At 633 nm, depending on the polarisation, it reflects 80% along a, 81% along b and 76% along c, a contrast of 5 points.", "The absorption of a small sphere of it in water has no strong, clear peak between 0.5 and 5 eV, but rises to 160 μm² per μm³ by 5 eV. The sphere's plasmon needs ε₁ near −3.5 and a small ε₂."]}, "run_times": {"this_property": ["r²SCAN single point with independent-particle optics (13 atoms, 320 k-points, 80-point k-mesh for the optics, 163 bands, k·p interpolation between the k-points): 88 s on 4 vCPUs (AMD EPYC)."]}}